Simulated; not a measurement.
{"formula": "Co5Si2B", "space_group": "I4/mcm", "property": "relaxed structure and formation energy", "method": {"name": "r²SCAN", "program": "dft", "known_error": "On magnetic metals in our tests, it missed measured formation enthalpies by 0.08 eV per atom and volumes by 2% on average. Its competing phases and elements may have used one too. Put on one zero, their energies agreed within 0.13 meV per atom in nine of ten, but about one magnetic run in fifty ended in another state."}, "notes": ["A learned potential took the relaxation's first steps, and DFT finished it. No distortion of lower symmetry was looked for, except any that an order of spins or orbitals brings, so the crystal may be unstable against one.", "The hull is built from a list of measured and predicted phases of these elements, in the same method. Most of those were relaxed by a learned potential and then loosely by DFT, which in a few left the potential's cell as it was.", "In our tests the cohesive energies of 22 transition metals missed by 0.4 eV per atom on average, and a compound carries its elements' errors in proportion.", "The states at the Fermi level are averaged over about 0.1 eV.", "A label such as Co1 counts that element's sites, in the structure's order.", "Our list of phases has no other structure of this formula, so none was compared.", "r²SCAN puts the magnetic metals Cr, Fe and Co too low in energy beside many of their compounds, so one that has been made can seem unstable, most of all where that element is among its competing phases. In our tests, the formation energies of CoSb, Co₂P, Zr₂Co, HfCo₂, FeGe, FeSi and Cr₃Si lay about 0.1 to 0.2 eV per atom above measured ones, but those of Pt's alloys with Cr or Fe (CrPt₃, FePt, FePt₃ and Fe₃Pt) lay about as far below.", "r²SCAN can give a metal moments that are too large, or that the real one lacks, and can choose the wrong order."], "values": {"formation_energy_eV_per_atom": -0.291, "energy_above_hull_meV_per_atom": 27, "cohesive_energy_eV_per_atom": 5.19, "band_gap_eV": 0.0, "states_at_fermi_level_per_eV_per_atom": 0.46, "unenhanced_sommerfeld_coefficient_mJ_per_K2_per_mol_of_atoms": 1.08, "density_g_per_cm3": 7.56, "volume_Å3_per_atom": 9.92, "magnetic_order": "ferromagnetic", "kind_of_order_is_decided_in_this_method": true, "net_moment_μB_per_formula_unit": 5.17, "dimensions_of_bonding": 3, "is_polar": false, "nearest_neighbours_Å": {"Co–B": 2.16, "Co–Co": 2.17, "Co–Si": 2.23}, "neighbours": {"Co1": "10 Co (2 at 2.17 and 8 at 2.82 Å) and 4 Si at 2.31 Å", "Co2": "2 B at 2.16 Å, 4 Si (1 at 2.23, 1 at 2.33 and 2 at 2.56 Å) and 9 Co at 2.51 to 2.82 Å", "Si": "10 Co at 2.23 to 2.56 Å", "B": "8 Co at 2.16 Å and 2 B at 2.17 Å"}, "shortest_distances_of_other_pairs_Å": {"Si–Si": 2.93}, "lowest_mixture_of_other_formulas": [{"formula": "Co19Si8B4", "space_group": "C2", "share_of_atoms": 0.969, "formation_energy_eV_per_atom": -0.329, "structure_is_from": "the Materials Project"}, {"formula": "Co", "share_of_atoms": 0.031}], "energy_above_that_mixture_meV_per_atom": 27}, "structure": {"cell": {"a": 8.551, "c": 4.343}, "sites": [["Co", "4b", 0, 0.5, 0.25], ["Co", "16k", 0.0732, 0.2052, 0], ["Si", "8h", 0.1684, 0.6684, 0], ["B", "4a", 0, 0, 0.25]], "relaxed_in": "r²SCAN", "before_relaxation": {"source": "a calculated one from the Open Quantum Materials Database", "space_group": "I4/mcm", "cell": {"a": 8.589, "c": 4.369}, "sites": [["Co", "4b", 0, 0.5, 0.25], ["Co", "16k", 0.0734, 0.2028, 0], ["Si", "8h", 0.167, 0.667, 0], ["B", "4a", 0, 0, 0.25]]}}, "notes_on_the_results": {"notes": ["The formation energy is relative to ferromagnetic fcc Co (lower in r²SCAN than its usual form), diamond Si and α-rhombohedral B.", "The relaxed crystal is itself among the listed phases, one from OQMD."]}, "run_times": {"relaxation_and_ground_state": ["The learned potential PET-OMat, first guess at the structure, which DFT may not use (16 atoms): 10 s on 4 vCPUs (AMD EPYC).", "r²SCAN single point, 4 runs (16 atoms): from 10 s (81 k-points, spin-polarised) to 31 s (320 k-points, spin-polarised, light settings) on 4 vCPUs, summing to 67 s.", "r²SCAN single point, 7 runs (spin-polarised): from 15 s (16 atoms, 648 k-points) to 48 s (32 atoms, 256 k-points) on 16 vCPUs, summing to 3.7 min.", "r²SCAN relaxation (16 atoms, 320 k-points, spin-polarised, 5 steps): 11 s on 16 vCPUs (AMD EPYC).", "r²SCAN relaxation (32 atoms, 108 k-points, spin-polarised, 6 steps): 4 s on one H100 GPU.", "r²SCAN single point, 5 runs (spin-polarised, light settings): from 44 s (32 atoms, 160 k-points) to 2.6 min (16 atoms, 320 k-points) on 16 vCPUs, summing to 6.9 min.", "r²SCAN relaxation (16 atoms, 320 k-points, spin-polarised, 6 steps): 25 s on one H100 GPU.", "r²SCAN single point with band energies (16 atoms, 648 k-points, bands at 145 k-points, spin-polarised): 25 s on 16 vCPUs (AMD EPYC).", "Together these used 3.1 vCPU-hours and 29 s of an H100."]}}